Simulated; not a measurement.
{"formula": "NiS6F2", "space_group": "C2/m", "property": "lattice thermal conductivity", "of": {"temperature_K": 300}, "method": {"name": "the phonons' Boltzmann equation with three-phonon, four-phonon and isotope scattering, and wave-like tunnelling between branches, on forces from r²SCAN+rVV10", "program": "The DFT code, phono3py 4.13 and FourPhonon 1.3, with our own scripts for the force constants", "known_error": "In our test of r²SCAN+rVV10 near 300 K on 14 crystals of layers or chains, and none of molecules, it was typically a factor of 1.4 from the measured value, and mostly too high."}, "notes": ["The crystal is taken as perfectly ordered, and any mixing of its elements on one kind of site, as in a solid solution, would usually lower the conductivity, and greatly if their masses differ widely.", "The conductivity is a mean over directions, for the perfect lattice as it is at 0 K, whether or not that survives to this temperature.", "The force constants were fitted to the forces in 158 randomly displaced supercells, with Born charges found by perturbation theory with r²SCAN.", "The strongest bonds set the cubic forces' share, which says little of a loosely held atom.", "The carriers' medians are weighted by the heat that each mode carries, and that of the free path needn't be the product of the other two. These medians follow whichever modes still carry the heat, so more scattering can raise them.", "The carriers' speed along a direction is only its part that way, and the figures that name no direction are of the mean.", "Branches are counted from the lowest at each wavevector.", "The phonons' mesh has 1,050 wavevectors, and a listed mode's share of the heat is that of all its equivalent wavevectors together. The modes nearest Γ also stand for the longer waves that the mesh misses, so their shares, and those of the lowest frequencies, depend on the mesh. The four-phonon rates are sampled at random, so the lifetime and share of a mode that is scattered mostly that way can be far off.", "Tunnelling between branches is in the conductivity, and is left out of the shares of the heat and of the medians.", "An element's sites are numbered in the order in which the structure lists them.", "Wavevectors q are in the reciprocal axes of the conventional cell.", "The remaining notes are on the crystal's structure and ground state.", "The gap in r²SCAN+rVV10 is typically 20 to 30% too narrow, by our tests."], "caution": "Some of these results are doubtful; see the notes after them.", "structure": {"cell": {"a": 7.801, "b": 11.214, "c": 4.044, "beta": 108.67}, "sites": [["Ni", "2a", 0, 0, 0], ["S", "4i", 0.2446, 0, 0.4552], ["S", "8j", 0.1214, 0.3534, 0.6883], ["F", "4g", 0, 0.1592, 0]], "relaxed_in": "r²SCAN+rVV10", "starting_structure": "a calculated one from the Open Quantum Materials Database"}, "values": {"conductivity_W_per_m_K": 1.7, "conductivity_by_axis_W_per_m_K": {"a": 2.9, "b": 0.84, "c": 0.62}, "principal_conductivities_W_per_m_K": [0.5, 0.84, 3.6], "isotopically_pure_conductivity_W_per_m_K": 1.7, "conductivity_in_100_nm_grains_W_per_m_K": 1.4, "conductivity_by_axis_within_one_100_nm_grain_W_per_m_K": {"a": 2.5, "b": 0.72, "c": 0.51}, "frequency_below_which_heat_is_carried_in_100_nm_grains_cm-1": {"50%": 85, "90%": 164}, "percent_of_heat_by_the_lowest_three_branches_in_100_nm_grains": 48, "lattice_thermal_diffusivity_mm2_per_s": 0.87, "isochoric_heat_capacity_MJ_per_m3_K": 1.9, "heat_carriers": {"median_free_path_nm": 7.0, "median_speed_km_per_s": 2.5, "median_lifetime_ps": 2.2, "percent_of_heat_capacity_that_carries_half_the_heat": 2.2}, "heat_carriers_along_the_best_direction": {"median_speed_km_per_s": 2.6, "median_lifetime_ps": 2.0, "percent_of_heat_capacity_that_carries_half_the_heat": 1.9}, "heat_carriers_along_the_worst_direction": {"median_speed_km_per_s": 1.3, "median_lifetime_ps": 6.0, "percent_of_heat_capacity_that_carries_half_the_heat": 0.29}, "frequency_below_which_heat_is_carried_cm-1": {"50%": 67, "90%": 160}, "percent_of_heat_by_frequency_cm-1": {"0 to 20": 8, "20 to 40": 25, "40 to 60": 14, "60 to 80": 8, "80 to 100": 6, "100 to 120": 11, "120 to 140": 12, "140 to 160": 7, "160 to 180": 5, "over 180": 5}, "percent_of_heat_by_branch": {"1": 8, "2": 24, "3": 21, "4": 2, "5": 3, "6": 4, "7 to 27": 37}, "modes_that_carry_the_most_heat": [{"branch": 3, "at": "q = (0, 0, 1/15)", "equivalent_wavevectors": 2, "frequency_cm-1": 23, "speed_km_per_s": 5.7, "lifetime_ps": 20, "percent_of_heat": 3.5}, {"branch": 3, "at": "q = (1/7, 0, −1/15)", "equivalent_wavevectors": 2, "frequency_cm-1": 24, "speed_km_per_s": 5.3, "lifetime_ps": 14, "percent_of_heat": 2.4}, {"branch": 3, "at": "q = (0, 1/5, 1/15)", "equivalent_wavevectors": 4, "frequency_cm-1": 30, "speed_km_per_s": 4.3, "lifetime_ps": 12, "percent_of_heat": 2.1}, {"branch": 2, "at": "q = (0, 0, 1/15)", "equivalent_wavevectors": 2, "frequency_cm-1": 14, "speed_km_per_s": 2.5, "lifetime_ps": 40, "percent_of_heat": 1.4}, {"branch": 1, "at": "q = (0, 0, 1/15)", "equivalent_wavevectors": 2, "frequency_cm-1": 9, "speed_km_per_s": 2.4, "lifetime_ps": 37, "percent_of_heat": 1.1}, {"branch": 2, "at": "q = (0, 1/5, 0)", "equivalent_wavevectors": 2, "frequency_cm-1": 14, "speed_km_per_s": 2.4, "lifetime_ps": 34, "percent_of_heat": 1.1}, {"branch": 2, "at": "q = (1/7, 0, −1/15)", "equivalent_wavevectors": 2, "frequency_cm-1": 19, "speed_km_per_s": 2.5, "lifetime_ps": 29, "percent_of_heat": 1.1}, {"branch": 2, "at": "q = (1/7, 0, 0)", "equivalent_wavevectors": 2, "frequency_cm-1": 16, "speed_km_per_s": 2.6, "lifetime_ps": 24, "percent_of_heat": 1.0}], "heat_capacity_weighted_anharmonic_linewidth_percent_of_frequency": 4.8, "that_linewidth_without_four_phonon_scattering_percent": 1.7, "cubic_forces_at_classical_thermal_displacements_percent_of_harmonic": 16, "four_phonon_percent_of_heat_carrying_phonons_scattering": 32, "tunnelling_percent_of_conductivity": 12}, "ground_state": {"method": "r²SCAN+rVV10", "program": "dft", "energy_above_hull_meV_per_atom": 211, "magnetic_order": "none"}, "notes_on_the_results": {"notes": ["The direction of the lowest principal value lies 11° from c.", "Across weak bonds the value is the least sure: in three layered crystals, other random supercells moved it by 11 to 24%, and the ratio of the best direction to the worst by up to 37%. The middle principal value, 0.84, may be too high, since 22% of it is tunnelling between modes, which this method overestimates across weakly bound chains or molecules.", "The conductivity would be 76% higher without four-phonon scattering, and unchanged in the relaxation-time approximation. The rise without four-phonon scattering is more than those collisions' share suggests, partly since it rests on modes with little other scattering, which are sampled coarsely.", "Our own correction for the longest sound waves, which phono3py's mesh samples poorly, gives 8% of the conductivity.", "The grains' walls are taken to scatter every phonon. The conductivity in grains includes 0.20 W/(m K) of tunnelling, which was calculated again with the walls' scattering added to the modes' widths. The values by axis within one grain include tunnelling.", "Tunnelling isn't calculated again for the mean values without four-phonon scattering and with one isotope of each element, but is held at 0.20 W/(m K).", "By the fitted force constants, the lowest optical mode at Γ is 65 cm⁻¹, with 65% of its kinetic energy on F and 35% on S (33% on S2); and the lowest mode of the waves that double the cell, at q = (1/2, 1/2, 0), is 41 cm⁻¹, moving the atoms mostly along c, with 70% of its kinetic energy on S (50% on S2 and 20% on S1) and 30% on F. A mode can be low because its atoms are heavy, so these shares needn't show which atom is held most loosely.", "At 300 K its phonons are strongly damped. Heat then also shifts their frequencies, which is left out, and can change the value by a third or more.", "A separate calculation of its harmonic spectrum, by frozen waves, found no imaginary mode at its own wavevectors.", "The remaining notes are on the crystal's structure and ground state.", "The crystal's relaxation began in space group P-1 with 9 atoms in the primitive cell, and ended within 0.03 Å of the higher symmetry of space group C2/m."]}, "run_times": {"this_property": ["Drawing of randomly displaced supercells: 1 s on 4 vCPUs (AMD EPYC).", "r²SCAN+rVV10 single point, 132 runs: from 6 s (27 atoms, 18 k-points) to 24 s (45 atoms, 32 k-points) on 16 vCPUs (AMD EPYC), summing to 21 min.", "r²SCAN+rVV10 single point, 30 runs (27 atoms, 12 k-points): 12 to 19 s each on 4 vCPUs (AMD EPYC), summing to 7.3 min.", "r²SCAN DFPT permittivity and Born charges with their ground state (9 atoms, 160 k-points, further k-points of its own for the field's response): 29 s on 16 vCPUs (AMD EPYC).", "phono3py and FourPhonon, phonon Boltzmann transport with three-phonon scattering and randomly sampled four-phonon processes, after a fit of force constants to given forces (9 atoms, 1,050 three-phonon q-points): 4.2 min on 16 vCPUs (Intel Xeon).", "Together these used 7.2 vCPU-hours."]}}